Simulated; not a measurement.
{"formula": "Hf2Pt9Sn", "space_group": "P4/mmm", "property": "optical response and colour of a metal", "method": {"name": "r²SCAN", "program": "dft", "known_error": "In our tests on 21 metals, its reflectance near 633 nm missed the measured one by 4 percentage points in the median, but by 19 to 28 in copper, TiN and AuAl₂, and in an earlier test by 38 in VN."}, "notes": ["The spectrum is that of independent particles, without local fields or spin–orbit coupling. The free electrons' damping isn't calculated, but taken as 0.1 eV. The transitions between bands are smeared by 0.1 eV, and their lifetimes, which would smooth peaks and dips, are left out.", "A reflectance is a flat surface's at normal incidence, and the colour is that of its mirror reflection in daylight. They and ε are means over polarisations. The film is free-standing and has that mean ε, and the sunlight is AM1.5G. The sphere is far smaller than the wavelength, and a value for a range is a mean over photon energy. The dip is the lowest clear local minimum from 390 to 750 nm, and its place is only rough.", "The lowest plasmon is taken as the first energy at which ε₁ rises through zero with an ε₂ under 2, or under 5 if that zero is sharp. The strongest peak of energy loss can lie far higher. Over 8 eV ε₁ often grazes zero, so the plasmon can be many eV wide, and another zero could have counted. Its energy hasn't been tested against measurement."], "values": {"unscreened_plasma_energy_of_free_electrons_eV": 1.8, "least_unscreened_plasma_energy_over_polarisations_eV": 1.54, "polarisation_of_plasmon_and_onset": "across c", "lowest_plasmon_eV": 13.39, "interband_onset_eV": null, "reflectance_percent": {"450 nm": 59, "550 nm": 59, "633 nm": 55, "650 nm": 55}, "permittivity_at_633_nm": {"ε1": 17, "ε2": 30}, "dip_in_reflectance": {"wavelength_nm": 630, "reflectance_percent": 55}, "interband_ε2": {"0.5 eV": 11, "0.75 eV": 14, "1 eV": 18, "1.25 eV": 25, "1.5 eV": 39, "2 eV": 30, "3 eV": 25, "5 eV": 10}, "colour_CIELAB": {"L*": 81, "a*": 0, "b*": -1, "C*": 1}, "sunlight_absorbed_by_an_opaque_piece_percent": 43, "daylight_through_a_10_nm_film_percent": 12, "width_of_hyperbolic_range_eV": 0.0, "absorption_of_a_small_sphere_in_water_um2_per_um3": {"400 to 700 nm": 7.8, "700 to 1350 nm": 2.1}, "mean_interband_ε2_from_800_to_2500_nm": 22}, "structure": {"cell": {"a": 4.011, "c": 12.06}, "sites": [["Hf", "2g", 0, 0, 0.3338], ["Pt", "1c", 0.5, 0.5, 0], ["Pt", "2e", 0, 0.5, 0.5], ["Pt", "2h", 0.5, 0.5, 0.3346], ["Pt", "4i", 0, 0.5, 0.1713], ["Sn", "1a", 0, 0, 0]], "relaxed_in": "r²SCAN", "starting_structure": "a calculated one from the Alexandria database"}, "ground_state": {"method": "r²SCAN", "program": "dft", "energy_above_hull_meV_per_atom": 0, "magnetic_order": "none"}, "notes_on_the_results": {"notes": ["The free electrons' plasma energy is 1.80 eV (1.9 across c and 1.5 along c). The plasmon is given for light polarised across c, where the crystal conducts best. That polarisation's ε₁ first rises through zero at 0.29 eV, but with an ε₂ of 26 that is too damped to count as a plasmon. The lowest zero that is sharp, or has little loss, is the plasmon at 13.39 eV.", "Up to 8 eV, the mean ε₂ of the transitions between bands has a local peak of 38 at 1.5 eV. For light polarised across c, the ε₂ of the transitions between bands is already over 1 at 0.3 eV, the lowest energy that is looked at, so no onset is given. A clear window, in which it stays under 1 just above the plasmon, is looked for only where the plasmon lies under 5 eV.", "At 633 nm, depending on the polarisation, it reflects 53% across c and 59% along c, a contrast of 6 points.", "The absorption of a small sphere of it in water has no strong, clear peak between 0.5 and 5 eV, but rises to 52 μm² per μm³ by 5 eV. The sphere's plasmon needs ε₁ near −3.5 and a small ε₂.", "From 3.62 eV to 3.85 eV, ε₁ is negative for one polarisation and positive for another, and that is the widest of several such stretches. But to count as hyperbolic it has to be larger in size than ε₂ in both, and no such range is 0.05 eV wide. Within that stretch it comes nearest at 3.69 eV, where ε is −1.3 + 15i across c and 1.3 + 15i along c."]}, "run_times": {"this_property": ["r²SCAN single point with independent-particle optics (12 atoms, 324 k-points, 162-point k-mesh for the optics, 230 bands, k·p interpolation between the k-points): 4.2 min on 4 vCPUs (AMD EPYC)."]}}